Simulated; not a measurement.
{"formula": "FeTa2Se4", "space_group": "C2/m", "property": "band gap", "method": {"name": "HSE06, without phonons or spin–orbit coupling", "program": "dft", "known_error": "In our tests HSE06 left no gap in two magnets that are measured to have one of about 1 eV or more."}, "notes": ["The calculation keeps the crystal's symmetry, so it could miss a gap that needs orbitals or charges to order, or atoms to pair.", "The remaining notes are on the crystal's structure and ground state.", "Without a U, r²SCAN can turn an insulating sulfide or selenide with moments into a metal, as r²SCAN did GaV₄S₈ in our tests, though most such metals had no gap in HSE06 either.", "r²SCAN can give a metal moments that are too large, or that the real one lacks, and can choose the wrong order.", "r²SCAN puts the magnetic metals Cr, Fe and Co too low in energy beside many of their compounds, so this crystal's energy above the hull may be too high."], "values": {"band_gap_eV": 0.0}, "structure": {"cell": {"a": 13.949, "b": 3.468, "c": 6.311, "beta": 115.84}, "sites": [["Fe", "2a", 0, 0, 0], ["Ta", "4i", 0.2541, 0, 0.3159], ["Se", "4i", 0.1024, 0, 0.4443], ["Se", "4i", 0.3607, 0, 0.0242]], "relaxed_in": "r²SCAN", "starting_structure": "a guess, made by putting other elements into a known structure and scaling its cell"}, "ground_state": {"method": "r²SCAN", "program": "dft", "energy_above_hull_meV_per_atom": 81, "band_gap_eV": 0.0, "band_gap_with_spin_orbit_eV": 0.0, "magnetic_order": "antiferromagnetic"}, "notes_on_the_results": {"notes": ["The valence and conduction bands overlap, by at least 0.29 eV."]}, "run_times": {"this_property": ["HSE06 single point with band energies, 2 runs (14 atoms, 4×4×4 k-mesh, bands at 9 k-points, spin-polarised): 54 to 69 s each on 32 vCPUs (AMD EPYC).", "PBEsol+U single point, 2 runs (14 atoms, 8 k-points, spin-polarised): 5 to 6 s each on 4 vCPUs (AMD EPYC).", "PBEsol+U search for the lowest filling of the orbitals (14 atoms, 8 k-points, spin-polarised, light settings): 59 s on 4 vCPUs (AMD EPYC).", "Together these used 70 vCPU-minutes."]}}